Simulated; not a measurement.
{"what": "Modifying a surface, as before an etch: N replaced by 3 F, on bare HfN(100)", "coverage": "8 exchanges in the cell, which is 9.8 per nm², or 1 for each (1×1) cell of the unreconstructed face", "series": "The coverage changes, through 1, 2, 4, 6 and 8 in the cell.", "method": "Plane-wave PAW DFT in our DFT code, with a smooth cutoff centred on 570 eV, a shifted 4×4 mesh, a dipole correction, and Gaussian smearing of 0.2 eV, extrapolated to zero. Slabs and gases were relaxed in r²SCAN+rVV10. RPBE and rev-vdW-DF2 are single points on the r²SCAN+rVV10 structures and lattice, and of those only rev-vdW-DF2 has dispersion. The cell keeps the untreated lattice, so a modified layer can be strained. Energies have no zero-point, thermal or spin–orbit terms, and none is a barrier. Each slab's energy had a search for lower electronic states, spin-polarised ones included. Each gas is the lowest of a few shapes, in each functional's own lowest spin, which needn't be the measured ground state.", "starting_surface": "Hf₃₂N₃₂, over 81.5 Å². The slab was cut from the bulk crystal, with 4 atomic layers. The lowest 2 are held at the bulk's places.", "search": "Basin hopping with short anneals, on the learned potentials PET-MAD-XS and PET-MAD-S (1.6), which have no spin, tried 23,743 structures, with the added atoms on the surface, in its bonds and beneath it. From the lowest, 400 more were tried on another learned potential. The lowest structures on like materials were also tried here, first on a learned potential. The surface's own atoms could move, but none was added or lost beyond the exchange, which fixes only the net composition. A structure didn't count if a molecule had come off, if two like added atoms had bonded, if one lay among the held atoms, or if it stood over 6 Å above the starting top. DFT calculated 20 of them and relaxed 9, with PET-MAD-S choosing the optimiser's steps. DFT ranked them without spin, apart from the few that had a search for lower states, and then tried 19 of the others again with spin. The lowest in this cell needn't be the real surface's form, nor one that it can reach.", "known_errors": "This surface's values haven't been checked against measurements. On elemental metals, r²SCAN+rVV10 overbound 14 measured adatoms by a mean 12% of their bonds (0.41 eV), and RPBE erred by 5%. Against nine measured enthalpies of reactions among main-group gases, the bare electronic energies were off by a mean 2% (0.16 eV) in r²SCAN+rVV10, 8% in RPBE, 5% in rev-vdW-DF2 and 2% in HSE06. Against four of tungsten's fluorides, which also lack spin–orbit coupling, r²SCAN+rVV10 overbound by a mean 7% (0.9 eV). Removal energies haven't been checked against measurements, and aren't etch rates. They can jump by several eV between coverages, with how well the hole heals. Of about 1,600 whose remaining atoms another calculation also reached, a fifth were over 10% lower with the rest in its lowest known form. RPBE's removal energies can be far below the others'. In one test each on Si, TiN and HfO₂, relaxing the slabs in RPBE at its own volume raised them by 1, 5 and 19% (up to 0.65 eV), which closed under a fifth of that difference. A second search, twice as hard and from another seed, ended over 0.05 eV a cell above or below the first in 3 of 78 plain overlayers, and in 33 of 76 rebuilt layers. Those 33 differed by a median 3% of the mean reaction energy (0.04 eV), and four by over 10%. On the same structures and one k-point, VASP differed from our DFT code by a mean 0.7% in both 173 reaction energies (0.01 eV) and 100 removal energies (0.03 eV). Lower structures can still have been missed. A rebuilt layer's shift of levels depends on the structure that its search ended in, which all the methods share. In 76 such layers a second search moved it by a mean 22% (0.24 eV) in r²SCAN+rVV10, and by up to 2 eV, with a change of sign. It moved 78 plain overlayers' shifts by a mean 4%, and seven of those by 0.05 to 0.5 eV.", "doubts": ["Some of these results are doubtful; see the notes after them."], "lowest_structure_in_r²SCAN+rVV10": "Back bonds broken in the cell, besides those of the atoms that were exchanged: 4. Added atoms that lie beneath a neighbour: 8. Atoms other than H, N, O, S and halogens that lie over 1.2 Å from the starting places that they best match: 4 Hf (up to 3.8 Å; 4 lifted by over 1.5 Å, and at most 3.4).", "reaction_energies_eV (negative is downhill)": [{"reaction": "N(surface) + 3 HF(g) → 3 F(surface) + NH₃(g)", "mean_from_the_starting_surface": {"r²SCAN+rVV10": -4.16, "RPBE": -3.41, "rev-vdW-DF2": -3.58}, "methods_on_its_sign": "they agree", "mean_from_6_to_8_in_the_cell": {"r²SCAN+rVV10": -4.05, "RPBE": -3.6, "rev-vdW-DF2": -3.55}}, {"reaction": "N(surface) + 3/2 F₂(g) → 3 F(surface) + 1/2 N₂(g)", "mean_from_the_starting_surface": {"r²SCAN+rVV10": -11.61, "RPBE": -10.7, "rev-vdW-DF2": -10.87}, "methods_on_its_sign": "they agree"}], "taking_off_an_atom": {"about": "The energy to take one atom of the surface into the gas, alone or with ligands from within 5 Å. PET-MAD-S ranked up to 12 unlike atoms that have enough within that reach, mostly with only their own and the nearest others, and DFT relaxed what the easiest of those left behind. That had no further search, so each value is an upper bound on its reaction's energy in this cell. A lone atom was taken from a modified site. Bonds and moves are net changes, since a like atom can drop into the hole. Only these products were tried.", "from_this_surface": [{"leaves_as": "HfF(g)", "its_unpaired_electrons_in_r²SCAN+rVV10": 1, "energy_eV": {"r²SCAN+rVV10": 6.41, "RPBE": 6.39, "rev-vdW-DF2": 6.17}, "methods_on_the_sign": "they agree", "bonds_cut": {"Hf–F": 6}, "net_bonds_gained_by_the_rest": {"Hf–F": 6, "Hf–Hf": -1}, "its_ligands": "It had 1 of its 1 ligand already.", "atoms_tried": 8, "largest_move_of_the_rest_Å": 2.48, "doubts": ["Some of these results are doubtful; see the notes after them."], "notes_on_the_results": {"doubts": ["It's magnetic in r²SCAN+rVV10 (1.9 μB over all atoms) but hardly or not at all in RPBE, so that may be r²SCAN's known excess of magnetism."]}}, {"leaves_as": "HfF₄(g)", "its_unpaired_electrons_in_r²SCAN+rVV10": 0, "energy_eV": {"r²SCAN+rVV10": 2.86, "RPBE": 1.74, "rev-vdW-DF2": 2.35}, "methods_on_the_sign": "they agree", "bonds_cut": {"Hf–F": 8}, "net_bonds_gained_by_the_rest": {"Hf–F": 3}, "its_ligands": "It had 4 of its 4 ligands, but by the net change it left 2 of those behind, and took 2 from other atoms.", "atoms_tried": 8, "largest_move_of_the_rest_Å": 2.27, "doubts": ["Some of these results are doubtful; see the notes after them."], "notes_on_the_results": {"doubts": ["It's magnetic in r²SCAN+rVV10 (2.1 μB over all atoms) but hardly or not at all in RPBE, so that may be r²SCAN's known excess of magnetism.", "In r²SCAN+rVV10 the program warned of: unconfirmed state.", "In RPBE the program warned of: unconfirmed state.", "In rev-vdW-DF2 the program warned of: unconfirmed state."]}}, {"leaves_as": "NF₃(g)", "its_unpaired_electrons_in_r²SCAN+rVV10": 0, "energy_eV": {"r²SCAN+rVV10": 19.6, "RPBE": 16.61, "rev-vdW-DF2": 18.25}, "methods_on_the_sign": "they agree", "bonds_cut": {"Hf–N": 5, "Hf–F": 6}, "its_ligands": "It had none of its 3 ligands, and took 3 from other atoms.", "atoms_tried": 8, "largest_move_of_the_rest_Å": 0.47, "doubts": ["Some of these results are doubtful; see the notes after them."], "notes_on_the_results": {"doubts": ["It's magnetic in r²SCAN+rVV10 (2.4 μB over all atoms) but hardly or not at all in rev-vdW-DF2, so that may be r²SCAN's known excess of magnetism.", "In r²SCAN+rVV10 the program warned of: unconfirmed state.", "In RPBE the program warned of: unconfirmed state.", "In rev-vdW-DF2 the program warned of: unconfirmed state."]}}], "from_the_starting_surface": [{"leaves_as": "Hf(g)", "its_unpaired_electrons_in_r²SCAN+rVV10": 2, "energy_eV": {"r²SCAN+rVV10": 8.68, "RPBE": 7.59, "rev-vdW-DF2": 8.72}, "methods_on_the_sign": "they agree", "bonds_cut": {"Hf–N": 5}, "atoms_tried": 1, "largest_move_of_the_rest_Å": 0.16}]}, "the_modified_layer": {"about": "All in r²SCAN+rVV10, as means over each group. For the surface's own atoms, two numbers are the values before and after the modification. Bonds are judged by distance. A back bond joins two of the starting surface's atoms, other than H and terminal groups, and counts as broken once it's 25% longer or another atom has gone into it. ICOHP (more negative for a stronger covalent bond, and not a bond energy) and the bond order ICOBI come from our DFT code's own, still provisional projection, and compare only between bonds of the same elements. Bader's charges are left out where their basins are in doubt. Löwdin's depend on the projection, and show only trends.", "added_atoms": [{"atoms": "12 F, bonded to 2 Hf", "height_over_those_Å": 0.9, "Bader_charge_e": -0.75, "Löwdin_charge_e": -0.42, "F–Hf": {"length_Å": 2.096, "range_Å": [2.05, 2.25], "ICOHP_eV": -4.15, "ICOBI": 0.43}}, {"atoms": "8 F, bonded to 2 Hf, with at least one of those over 0.6 Å above it", "height_over_those_Å": -0.5, "Bader_charge_e": -0.76, "Löwdin_charge_e": -0.45, "F–Hf": {"length_Å": 2.114, "range_Å": [2.05, 2.21], "ICOHP_eV": -4.0, "ICOBI": 0.4}}, {"atoms": "4 F, bonded to 1 Hf", "height_over_those_Å": 1.18, "Bader_charge_e": -0.66, "Löwdin_charge_e": -0.39, "F–Hf": {"length_Å": 1.871, "ICOHP_eV": -7.68, "ICOBI": 0.93}}], "lowest_and_highest_added_atom_over_the_starting_top_Å": [-0.3, 4.53], "mean_distance_to_the_nearest_like_added_atom_Å": {"F": 2.52}, "the_surface's_atoms": [{"atoms": "4 Hf, bonded to 1 F of the added atoms", "rise_Å": -0.02, "Bader_charge_e": [1.95, 2.25], "change_of_Löwdin_charge_e": 0.29, "back_bonds_an_atom": {"before": 6.0, "kept": 5.0, "lost_in_the_exchange": 1.0}, "kept_back_bonds": {"to": "N", "length_Å": [2.257, 2.24], "ICOHP_eV": [-3.53, -3.93], "ICOBI": [0.434, 0.526]}}, {"atoms": "4 Hf, bonded to 3 F of the added atoms", "rise_Å": 0.1, "Bader_charge_e": [2.04, 1.52], "change_of_Löwdin_charge_e": 0.06, "size_of_the_Hirshfeld_moment_μB": [0, 0.14], "back_bonds_an_atom": {"before": 5.0, "kept": 1.0, "lost_in_the_exchange": 4.0, "new": {"Hf": 1.0}}, "kept_back_bonds": {"to": "N", "length_Å": [2.141, 2.232], "ICOHP_eV": [-4.45, -3.84], "ICOBI": [0.673, 0.533]}}, {"atoms": "4 lifted Hf, bonded to 7 F of the added atoms", "rise_Å": 3.36, "Bader_charge_e": [2.04, 2.89], "change_of_Löwdin_charge_e": 0.96, "back_bonds_an_atom": {"before": 5.0, "kept": 0.0, "broken": 1.0, "lost_in_the_exchange": 4.0}}], "broken_back_bonds_in_the_cell": 4, "the_cell's_net_and_summed_absolute_moments_μB": {"after": [2.03, 2.0], "note": "1.3 of that last sum lies on the held atoms at the slab's back, and not in the modified layer."}}, "levels_eV": {"work_function_before_and_after": {"r²SCAN+rVV10": [2.45, 5.62], "RPBE": [2.22, 5.37], "rev-vdW-DF2": [2.84, 5.75]}, "its_change": {"r²SCAN+rVV10": 3.17, "RPBE": 3.16, "rev-vdW-DF2": 2.91}}, "other_structures": {"others_that_r²SCAN+rVV10_relaxed_to_within_0.01_to_0.2_eV_a_cell": 3}, "structure": {"about": "Relaxed in r²SCAN+rVV10, in Cartesian Å, and without its 32 deepest atoms.", "cell": [[9.03, 0.0, 0.0], [0.0, 9.03, 0.0], [0.0, 0.0, 26.0]], "added": ["F 8.05 6.06 13.38", "F 5.12 5.54 13.37", "F 7.68 1.56 13.29", "F 1.52 1.01 13.22", "F 1.70 5.90 13.21", "F 0.41 3.49 13.20", "F 6.41 7.96 13.18", "F 5.05 1.34 13.09", "F 7.34 4.37 11.85", "F 8.45 8.96 11.69", "F 8.18 6.45 10.96", "F 5.93 7.82 10.88", "F 7.46 1.95 10.87", "F 0.70 3.54 10.85", "F 5.16 5.34 10.65", "F 1.67 5.94 10.61", "F 1.62 1.26 10.55", "F 5.00 1.06 10.51", "F 3.39 3.38 10.18", "F 3.33 7.94 10.17", "F 6.54 4.56 8.57", "F 6.54 0.08 8.56", "F 0.22 2.18 8.55", "F 0.24 6.74 8.55"], "others": ["Hf 6.36 6.15 12.12", "Hf 0.39 5.23 12.06", "Hf 0.30 1.77 12.03", "Hf 6.36 0.60 11.97", "Hf 4.46 4.49 8.80", "Hf 2.30 2.29 8.79", "Hf 2.32 6.80 8.78", "Hf 4.45 8.99 8.77", "N 4.57 4.54 6.56", "N 2.20 2.23 6.56", "N 4.57 0.02 6.56", "N 2.20 6.75 6.55", "N 6.78 6.78 6.51", "N 9.02 4.51 6.51", "Hf 4.52 2.28 6.51", "N 6.78 2.26 6.51", "N 9.02 9.02 6.51", "Hf 2.25 4.50 6.50", "Hf 2.25 9.01 6.50", "Hf 4.53 6.78 6.50", "Hf 6.82 4.52 6.50", "Hf 6.82 0.00 6.49", "Hf 8.98 6.77 6.49", "Hf 8.98 2.26 6.49"]}, "notes_on_the_results": {"doubts": ["It's magnetic in r²SCAN+rVV10 (2.0 μB over all atoms) but hardly or not at all in RPBE, so that may be r²SCAN's known excess of magnetism.", "In r²SCAN+rVV10 the program warned of: unconfirmed state.", "In RPBE the program warned of: unconfirmed state.", "In rev-vdW-DF2 the program warned of: unconfirmed state."]}, "run_times": ["r²SCAN+rVV10 relaxation of the starting surface in our DFT code, with other functionals' single points (64 atoms): 7,246 s on 16 vCPUs (Intel Xeon).", "r²SCAN+rVV10 relaxations of a gas in our DFT code, with other functionals' single points, 8 runs (1 to 5 atoms): 56 to 2,175 s each on 8 vCPUs (AMD EPYC, AMD EPYC 9755, Intel Xeon).", "relaxations with the treatment undone, on the learned potential PET-MAD-S (1.6): 135 s on 32 vCPUs (AMD EPYC 9755).", "r²SCAN+rVV10 relaxations of the surfaces that products leave behind, in our DFT code, with other functionals' single points, 2 runs (63 to 75 atoms): 1,274 to 17,305 s each on 32 vCPUs (AMD EPYC, Intel Xeon 6975P-C).", "basin hopping on the learned potentials PET-MAD-XS and PET-MAD-S (1.6), 2 runs (80 atoms): 1,594 to 1,834 s each on 16 vCPUs (AMD EPYC, Intel Xeon).", "random changes to structures, with no calculation, 2 runs: 6 to 10 s each on 4 vCPUs (Intel Xeon).", "relaxations with a learned potential, and not DFT, 3 runs (80 atoms): 1 to 30 s each on one shared H100.", "r²SCAN+rVV10 relaxations of a coverage's candidates in our DFT code, with other functionals' single points, 2 runs (80 atoms): 5,014 to 13,609 s each on 32 vCPUs (AMD EPYC, Intel Xeon 6975P-C).", "a look for atoms to remove, on the learned potential PET-MAD-S (1.6): 77 s on 32 vCPUs (AMD EPYC 9755)."]}